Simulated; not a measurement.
{"formula": "YTiP", "space_group": "P4/nmm", "property": "magnetic ground state among collinear orders", "method": {"name": "r²SCAN", "program": "dft", "known_error": "On metals with no moment on V to Ni or in an f shell in our tests, it told rightly whether a magnet has a net moment or is an antiferromagnet in 4 of 7, gave moments to 7 of 18 that have no magnetic order, and made weak magnets' moments several times too large. Its competing phases and elements may have used any of our builds. Put on one zero, their energies agreed within 0.13 meV per atom in nine of ten, but about one magnetic run in fifty ended in another state."}, "notes": ["The moments are spins alone, and a site's is that within a sphere whose radius is about 0.4 of its atom's shortest bond.", "r²SCAN can give a metal moments that are too large, or that the real one lacks, and can choose the wrong order."], "caution": "Some of these results are doubtful; see the notes after them.", "values": {"magnetic_order": "ferromagnetic", "kind_of_order_is_decided_in_this_method": true, "net_moment_μB_per_formula_unit": 0.54, "magnetisation_T": 0.11, "site_moments_μB": {"Y": 0.18}, "spin_polarisation_at_fermi_level_percent": -4, "list_of_orders": [{"order": "parallel spins", "energy_meV_per_magnetic_atom": 0}, {"order": "spins opposed in all of the Y–Y pairs at 6.01 Å", "energy_meV_per_magnetic_atom": 7.2}, {"order": "no moments", "energy_meV_per_magnetic_atom": 40}]}, "structure": {"origin_choice": 2, "cell": {"a": 3.87, "c": 7.587}, "sites": [["Y", "2c", 0.25, 0.25, 0.3528], ["Ti", "2a", 0.75, 0.25, 0], ["P", "2c", 0.25, 0.25, 0.768]], "relaxed_in": "r²SCAN", "starting_structure": "a calculated one from the Open Quantum Materials Database"}, "ground_state": {"method": "r²SCAN", "program": "dft", "energy_above_hull_meV_per_atom": 20}, "notes_on_the_results": {"notes": ["By their coarse meshes of k-points, the list's energies can be several meV off.", "The polarisation is averaged over about 0.1 eV, and is negative since it favours the minority spin.", "This is the lowest state found from eight collinear starts. The list's distances and energies, per Y, are from rougher runs with fewer k-points, on the structure relaxed from parallel spins. With the two compared states relaxed and with the full k-points, the best other state lies 6.9 meV per Y higher."]}}